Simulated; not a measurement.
{"material": "amorphous Al₀.₆Ta₀.₄O₁.₉ on monolayer MoS₂", "family": "amorphous insulators on monolayer channels", "design": {"channel": "MoS2", "host": "Al", "guest": "Ta", "share": 0.4, "nitrogen": 0}, "what": "one periodic stack of amorphous Al₀.₆Ta₀.₄O₁.₉ and monolayer MoS₂, with two interfaces", "formula": "Al24Mo12Ta16H8O80S24", "method": "A stack is periodic, with one perfect trigonal prismatic sheet of 12 formula units between the two faces of a film of the insulator. The film was melted and quenched alone by the learned potential PET-MAD, with every mass set to 25 u, and four hydrogens on each face, which extra anions balance (two H₂O in an oxide). Restraints kept it within 21 Å, the anions apart, and each hydrogen on an anion near its face. That potential, with D3's dispersion, laid the sheet on the film and set the stack's height. Then r²SCAN+rVV10 relaxed its atoms for up to about eight steps at Γ, and r²SCAN at one other k-point lined up the sheet and the film's middle by the potentials at their atoms. The insulator's edges are medians over 6 cells of the glass alone, which PET-MAD quenched and r²SCAN relaxed. They are from PBE0 with 1/ε∞ of exact exchange, in one snapshot of PET-MAD's zero-point and 300 K vibrations. The sheet is cut from the 2H crystal, as r²SCAN+rVV10 relaxes that. Its edges are the free sheet's in HSE06, each moved as spin–orbit coupling moves r²SCAN's. The code is our DFT code, but for the crystal, the spin–orbit shifts and the glass's ε∞, which are VASP's.", "check_against_measurements": {"summary": "This method failed its check, against 20 barriers for holes by photoemission on MoS₂ and WS₂ of one or more layers. A change of insulator was 1.31 eV off (root mean square), where 0.5 was allowed and predicting no change gives 1.28. The values were 1.0 eV off, and the worst, one each of TiO₂ and ZnO, 2.5 eV. Three changes of channel on silica were 0.95 eV off, against 0.57. Six conduction edges by internal photoemission were from 0.4 eV too low to 1.4 eV too high. These figures are from before hydrogen was tethered to the anions in the melt. The channel's gap, which the barrier for electrons subtracts, is unchecked, as are the density, the permittivity and the bonds.", "properties": {}}, "caveats": ["The barriers rest on the dipoles of the film's faces, which the potential and the assumed amount of hydrogen set, and the standard errors leave that out. The potential feels no long-range field, and nothing keeps a film unpolarised. So a stack's barriers are for the film's middle, between faces whose own can differ by 2 eV. An insulator that is grown on a sheet may meet it quite differently, and its screening of the sheet's gap isn't included.", "A stack has a gap if r²SCAN gives it over 0.3 eV at its one k-point. The others are averaged in, and the mean is unsound if they are the majority.", "By our own rule, a cell is partly crystallised if its cations' strongest Bragg peak is over half a perfect crystal's. Glassy ones have 0.15 to 0.4 of it, and some lie between.", "The hybrid's gaps of these glasses can miss those of real films by about 2 eV either way. Silica's is 9.9 eV against a measured 8.9 (Afanas'ev and Stesmans, 2000).", "The quick quench leaves defects in some films, such as molecules of water, or silicon with under four anions."], "against_photoemission": "This very pair wasn't compared. In the check's Al₂O₃ on monolayer MoS₂, the insulator's conduction edge over the channel's valence edge is 0.31 eV above one group's measured value, and the barrier for holes is 0.61 eV below one group's measured value. In the check's Al₂O₃ on multilayer MoS₂, the barrier for holes is within 0.1 eV of the median of 2 series of measurements (whose values span 0.0 eV). In the check's Al₀.₇₁Hf₀.₂₉O₁.₆₅ on multilayer MoS₂, the barrier for holes is 0.25 eV below one group's measured value. This design may miss by another amount.", "this_stack": {"electron_barrier_ev": 2.225, "hole_barrier_ev": 2.175, "r2scan_gap_at_one_k_point_ev": 2.11}, "mean_of_all_stacks": {"electron_barrier_ev": 1.763, "hole_barrier_ev": 2.636, "percent_with_a_gap": 100.0}, "partly_crystallised": false, "strongest_bragg_peak_of_the_cations": 0.243, "closest_pair_across_without_hydrogen": {"atoms": "S–O", "angstrom": 2.94}, "hydrogens_on_no_anion": 0, "quench_ps": 14.1, "structure_from_learned_potential": {"lattice_angstrom": [[11.0, 0.0, 0.0], [-5.5, 9.526, 0.0], [0.0, 0.0, 26.362]], "sites_fractional": [["Mo", 0.1595, 0.6601, 0.071], ["S", 0.8262, 0.3265, 0.0115], ["S", 0.8261, 0.3287, 0.1296], ["Mo", 0.3276, 0.9945, 0.0715], ["S", 0.9938, 0.6602, 0.0113], ["S", 0.991, 0.6591, 0.1289], ["Mo", 0.1611, 0.161, 0.0709], ["S", 0.826, 0.8266, 0.0115], ["S", 0.8246, 0.8243, 0.128], ["Mo", 0.3263, 0.4936, 0.0709], ["S", 0.994, 0.1612, 0.0119], ["S", 0.9941, 0.1617, 0.1293], ["Mo", 0.4946, 0.8272, 0.0708], ["S", 0.1602, 0.4942, 0.0119], ["S", 0.1595, 0.4943, 0.1299], ["Mo", 0.4936, 0.3276, 0.0708], ["S", 0.1613, 0.9942, 0.012], ["S", 0.159, 0.9932, 0.1298], ["Mo", 0.6577, 0.6579, 0.07], ["S", 0.3268, 0.3275, 0.0119], ["S", 0.3273, 0.3276, 0.1299], ["Mo", 0.8261, 0.9939, 0.0705], ["S", 0.4919, 0.6596, 0.0116], ["S", 0.4933, 0.66, 0.1296], ["Mo", 0.6603, 0.161, 0.0709], ["S", 0.3277, 0.8285, 0.0131], ["S", 0.3283, 0.8273, 0.1296], ["Mo", 0.8252, 0.4932, 0.0699], ["S", 0.4935, 0.1605, 0.0122], ["S", 0.4945, 0.1619, 0.13], ["Mo", 0.9934, 0.8261, 0.0703], ["S", 0.6584, 0.4927, 0.0111], ["S", 0.6601, 0.4939, 0.1293], ["Mo", 0.993, 0.3282, 0.0708], ["S", 0.6601, 0.9946, 0.0117], ["S", 0.6606, 0.9947, 0.1298], ["Al", 0.2617, 0.3916, 0.6733], ["Al", 0.8614, 0.3308, 0.2808], ["Ta", 0.2041, 0.1469, 0.3157], ["O", 0.3892, 0.693, 0.6139], ["O", 0.4967, 0.2797, 0.484], ["O", 0.9331, 0.9781, 0.2297], ["O", 0.4318, 0.9243, 0.8094], ["O", 0.4078, 0.8151, 0.7112], ["O", 0.1297, 0.7769, 0.8093], ["Ta", 0.3326, 0.8427, 0.348], ["O", 0.0916, 0.633, 0.4947], ["O", 0.1651, 0.9274, 0.7094], ["O", 0.31, 0.5756, 0.5161], ["O", 0.8682, 0.3636, 0.6649], ["O", 0.5334, 0.176, 0.5722], ["Al", 0.6849, 0.1052, 0.4298], ["Al", 0.273, 0.4265, 0.2895], ["O", 0.3605, 0.6572, 0.7965], ["O", 0.836, 0.9084, 0.5662], ["O", 0.3645, 0.422, 0.433], ["O", 0.875, 0.9716, 0.6562], ["O", 0.2758, 0.1413, 0.6034], ["O", 0.5891, 0.6784, 0.6914], ["O", 0.4458, 0.7794, 0.3223], ["O", 0.4311, 0.2531, 0.7713], ["Ta", 0.975, 0.3729, 0.6054], ["Al", 0.4793, 0.4933, 0.3806], ["Al", 0.2081, 0.4803, 0.7844], ["O", 0.5922, 0.9269, 0.5707], ["O", 0.9922, 0.087, 0.3119], ["O", 0.6502, 0.1171, 0.496], ["O", 0.154, 0.7324, 0.3247], ["O", 0.4247, 0.1497, 0.6781], ["Al", 0.0533, 0.6903, 0.2686], ["Al", 0.5605, 0.7173, 0.3264], ["O", 0.9994, 0.5473, 0.5893], ["O", 0.1315, 0.8841, 0.4622], ["O", 0.2282, 0.5352, 0.2574], ["Ta", 0.0246, 0.8348, 0.7598], ["O", 0.3927, 0.2434, 0.2959], ["Ta", 0.6216, 0.5745, 0.6392], ["Al", 0.2301, 0.803, 0.4756], ["O", 0.6039, 0.749, 0.4932], ["O", 0.8938, 0.2296, 0.2397], ["Ta", 0.5397, 0.2256, 0.3355], ["Ta", 0.9023, 0.4596, 0.7274], ["O", 0.2521, 0.1161, 0.3856], ["O", 0.3006, 0.7894, 0.9027], ["O", 0.0769, 0.8781, 0.6088], ["O", 0.7231, 0.8111, 0.2997], ["O", 0.9108, 0.7169, 0.2752], ["O", 0.9698, 0.6525, 0.7273], ["O", 0.9227, 0.3176, 0.3412], ["Al", 0.9952, 0.1568, 0.2494], ["Ta", 0.4628, 0.2725, 0.6225], ["O", 0.4013, 0.4138, 0.634], ["O", 0.0198, 0.3605, 0.5293], ["O", 0.1269, 0.4534, 0.4286], ["O", 0.6907, 0.3031, 0.292], ["O", 0.1867, 0.1388, 0.4791], ["O", 0.0389, 0.4334, 0.7574], ["Al", 0.6227, 0.3293, 0.5311], ["Ta", 0.3475, 0.2486, 0.4431], ["Al", 0.5352, 0.9573, 0.7535], ["O", 0.6617, 0.9489, 0.4086], ["Al", 0.7578, 0.7618, 0.5249], ["O", 0.8319, 0.1796, 0.5807], ["Ta", 0.2435, 0.9813, 0.6436], ["O", 0.3642, 0.9235, 0.62], ["Al", 0.6771, 0.8159, 0.4336], ["O", 0.8008, 0.3926, 0.5191], ["Al", 0.1416, 0.5008, 0.4919], ["O", 0.2027, 0.2289, 0.705], ["O", 0.1543, 0.5415, 0.8438], ["O", 0.4456, 0.5306, 0.3167], ["O", 0.5953, 0.6635, 0.5783], ["Al", 0.7632, 0.9987, 0.6061], ["O", 0.606, 0.4295, 0.5805], ["O", 0.8854, 0.764, 0.8293], ["Ta", 0.2443, 0.2035, 0.7706], ["O", 0.0128, 0.1233, 0.4124], ["O", 0.1671, 0.7767, 0.2189], ["O", 0.6074, 0.1746, 0.3913], ["Al", 0.4562, 0.6905, 0.7357], ["O", 0.9823, 0.5061, 0.259], ["Al", 0.4642, 0.8538, 0.6477], ["O", 0.7361, 0.389, 0.7605], ["Ta", 0.4607, 0.72, 0.5487], ["O", 0.128, 0.384, 0.6354], ["O", 0.5981, 0.6754, 0.3891], ["O", 0.8104, 0.6917, 0.6388], ["O", 0.1861, 0.2624, 0.2545], ["Al", 0.9328, 0.5786, 0.5321], ["Al", 0.5179, 0.0203, 0.5426], ["Al", 0.837, 0.2476, 0.5103], ["O", 0.6024, 0.4038, 0.6771], ["O", 0.4176, 0.0263, 0.3226], ["Al", 0.7381, 0.8736, 0.7048], ["O", 0.1928, 0.3312, 0.3467], ["O", 0.605, 0.1252, 0.7352], ["O", 0.8681, 0.8408, 0.7386], ["O", 0.3157, 0.8183, 0.4172], ["Ta", 0.0351, 0.9688, 0.435], ["O", 0.8487, 0.8621, 0.4617], ["O", 0.3126, 0.513, 0.7228], ["O", 0.52, 0.3581, 0.3804], ["O", 0.3776, 0.8596, 0.5178], ["Ta", 0.0253, 0.293, 0.3911], ["Al", 0.9161, 0.8668, 0.6171], ["Al", 0.5671, 0.2594, 0.7319], ["O", 0.6468, 0.9411, 0.661], ["O", 0.1377, 0.9742, 0.2875], ["O", 0.1186, 0.0212, 0.7946], ["Ta", 0.281, 0.761, 0.8319], ["O", 0.2177, 0.3327, 0.806], ["O", 0.968, 0.8762, 0.3709], ["O", 0.6262, 0.8589, 0.758], ["Ta", 0.9153, 0.876, 0.3008], ["O", 0.8413, 0.6654, 0.5283], ["O", 0.8646, 0.2322, 0.4432], ["H", 0.8858, 0.9266, 0.1994], ["H", 0.2701, 0.5811, 0.2259], ["H", 0.0719, 0.5033, 0.2536], ["H", 0.2145, 0.877, 0.2222], ["H", 0.3694, 0.8733, 0.9194], ["H", 0.8181, 0.7948, 0.8233], ["H", 0.0576, 0.4969, 0.8537], ["H", 0.933, 0.8034, 0.8609]]}, "structure_after_r2scan": {"lattice_angstrom": [[11.0, 0.0, 0.0], [-5.5, 9.526, 0.0], [0.0, 0.0, 26.362]], "sites_fractional": [["Mo", 0.2043, 0.6703, 0.0699], ["S", 0.8709, 0.3361, 0.0103], ["S", 0.8713, 0.3391, 0.1288], ["Mo", 0.3718, 0.0045, 0.0709], ["S", 0.0389, 0.6706, 0.0099], ["S", 0.0362, 0.6687, 0.1283], ["Mo", 0.2047, 0.1705, 0.0703], ["S", 0.8713, 0.837, 0.0103], ["S", 0.8703, 0.8342, 0.1273], ["Mo", 0.3705, 0.5037, 0.0701], ["S", 0.0386, 0.1711, 0.0109], ["S", 0.0379, 0.1718, 0.1292], ["Mo", 0.5393, 0.8375, 0.0704], ["S", 0.2046, 0.5042, 0.0106], ["S", 0.204, 0.5042, 0.1294], ["Mo", 0.5376, 0.3369, 0.07], ["S", 0.2062, 0.0046, 0.011], ["S", 0.2035, 0.0029, 0.1296], ["Mo", 0.703, 0.6687, 0.0692], ["S", 0.3705, 0.3368, 0.011], ["S", 0.3714, 0.3375, 0.1295], ["Mo", 0.8714, 0.0043, 0.0698], ["S", 0.5366, 0.6702, 0.0106], ["S", 0.538, 0.6696, 0.1294], ["Mo", 0.7048, 0.1705, 0.0702], ["S", 0.3735, 0.8391, 0.0122], ["S", 0.3717, 0.8363, 0.1296], ["Mo", 0.8707, 0.5038, 0.0688], ["S", 0.5375, 0.1699, 0.0111], ["S", 0.5389, 0.1715, 0.1298], ["Mo", 0.0388, 0.8365, 0.0693], ["S", 0.7028, 0.5024, 0.01], ["S", 0.7049, 0.5037, 0.1288], ["Mo", 0.0379, 0.3381, 0.0699], ["S", 0.7048, 0.004, 0.0108], ["S", 0.7056, 0.0044, 0.1296], ["Al", 0.247, 0.3859, 0.673], ["Al", 0.8516, 0.3322, 0.2804], ["Ta", 0.1941, 0.1484, 0.3158], ["O", 0.3766, 0.6902, 0.6135], ["O", 0.4874, 0.2781, 0.4845], ["O", 0.9232, 0.9813, 0.2296], ["O", 0.4158, 0.9129, 0.812], ["O", 0.39, 0.8057, 0.7129], ["O", 0.1145, 0.7694, 0.8078], ["Ta", 0.3195, 0.841, 0.3488], ["O", 0.0808, 0.6334, 0.4939], ["O", 0.1484, 0.9248, 0.7089], ["O", 0.3003, 0.578, 0.5149], ["O", 0.8513, 0.3604, 0.6628], ["O", 0.5227, 0.1735, 0.5725], ["Al", 0.6736, 0.1045, 0.4291], ["Al", 0.2639, 0.4298, 0.2897], ["O", 0.3434, 0.6482, 0.7975], ["O", 0.8233, 0.9052, 0.5666], ["O", 0.356, 0.422, 0.4337], ["O", 0.8592, 0.9683, 0.6566], ["O", 0.264, 0.1371, 0.6024], ["O", 0.5734, 0.6724, 0.6919], ["O", 0.4277, 0.7722, 0.322], ["O", 0.415, 0.2495, 0.7708], ["Ta", 0.9628, 0.3709, 0.6045], ["Al", 0.4687, 0.4926, 0.3807], ["Al", 0.1908, 0.4733, 0.7841], ["O", 0.5823, 0.9253, 0.5686], ["O", 0.9814, 0.0886, 0.3117], ["O", 0.6398, 0.1174, 0.4952], ["O", 0.1373, 0.7295, 0.3289], ["O", 0.4085, 0.1456, 0.6779], ["Al", 0.0457, 0.6924, 0.2707], ["Al", 0.5497, 0.7184, 0.3273], ["O", 0.9916, 0.5474, 0.5888], ["O", 0.1234, 0.8868, 0.4616], ["O", 0.2167, 0.5327, 0.2552], ["Ta", 0.0087, 0.8298, 0.7595], ["O", 0.3821, 0.2428, 0.2952], ["Ta", 0.6087, 0.5714, 0.6391], ["Al", 0.2201, 0.8042, 0.4757], ["O", 0.5947, 0.746, 0.4931], ["O", 0.8839, 0.2308, 0.2393], ["Ta", 0.5277, 0.2233, 0.3347], ["Ta", 0.8866, 0.4547, 0.7258], ["O", 0.239, 0.1142, 0.3857], ["O", 0.2658, 0.7753, 0.9042], ["O", 0.0619, 0.8739, 0.6082], ["O", 0.7122, 0.8123, 0.3003], ["O", 0.9051, 0.7226, 0.2728], ["O", 0.9524, 0.6474, 0.7262], ["O", 0.9131, 0.3185, 0.3406], ["Al", 0.9867, 0.1598, 0.2493], ["Ta", 0.4489, 0.2694, 0.6224], ["O", 0.3877, 0.41, 0.6339], ["O", 0.0098, 0.3598, 0.5283], ["O", 0.117, 0.4553, 0.4279], ["O", 0.6793, 0.3006, 0.2916], ["O", 0.1764, 0.1406, 0.4785], ["O", 0.0246, 0.429, 0.7549], ["Al", 0.6127, 0.3277, 0.5319], ["Ta", 0.3395, 0.2486, 0.443], ["Al", 0.5162, 0.9482, 0.7555], ["O", 0.65, 0.9474, 0.4082], ["Al", 0.7503, 0.7626, 0.5238], ["O", 0.8207, 0.1763, 0.5798], ["Ta", 0.2285, 0.9769, 0.6432], ["O", 0.3481, 0.9166, 0.6216], ["Al", 0.6672, 0.8156, 0.4336], ["O", 0.7911, 0.391, 0.5202], ["Al", 0.1318, 0.5018, 0.4914], ["O", 0.1864, 0.2217, 0.7039], ["O", 0.1325, 0.5304, 0.8429], ["O", 0.4362, 0.5316, 0.317], ["O", 0.5819, 0.6603, 0.5789], ["Al", 0.7486, 0.9948, 0.6061], ["O", 0.5941, 0.4275, 0.5811], ["O", 0.8678, 0.7463, 0.8282], ["Ta", 0.2275, 0.1973, 0.7698], ["O", 0.0029, 0.1244, 0.4117], ["O", 0.18, 0.7718, 0.2263], ["O", 0.5927, 0.171, 0.391], ["Al", 0.4416, 0.6827, 0.7372], ["O", 0.9722, 0.5081, 0.2592], ["Al", 0.445, 0.8454, 0.6497], ["O", 0.7213, 0.3798, 0.7597], ["Ta", 0.4512, 0.7198, 0.5487], ["O", 0.1149, 0.3817, 0.6353], ["O", 0.588, 0.6746, 0.3893], ["O", 0.7971, 0.6898, 0.6392], ["O", 0.176, 0.2655, 0.2552], ["Al", 0.9232, 0.5782, 0.532], ["Al", 0.5084, 0.0202, 0.5417], ["Al", 0.827, 0.2458, 0.5099], ["O", 0.5888, 0.3995, 0.6772], ["O", 0.4028, 0.0237, 0.322], ["Al", 0.7215, 0.8678, 0.705], ["O", 0.1844, 0.3325, 0.3472], ["O", 0.5819, 0.1147, 0.7362], ["O", 0.8527, 0.8369, 0.7384], ["O", 0.3103, 0.8231, 0.4179], ["Ta", 0.0267, 0.9713, 0.4344], ["O", 0.8394, 0.864, 0.4617], ["O", 0.2987, 0.5056, 0.7232], ["O", 0.5058, 0.3547, 0.3801], ["O", 0.3653, 0.8613, 0.5181], ["Ta", 0.0155, 0.2947, 0.3906], ["Al", 0.9025, 0.8647, 0.6179], ["Al", 0.5498, 0.2528, 0.7314], ["O", 0.6284, 0.9326, 0.6602], ["O", 0.1276, 0.9754, 0.288], ["O", 0.1022, 0.0151, 0.7942], ["Ta", 0.2615, 0.7508, 0.8333], ["O", 0.1994, 0.3247, 0.8055], ["O", 0.9556, 0.8761, 0.3703], ["O", 0.6098, 0.8525, 0.7585], ["Ta", 0.9048, 0.8779, 0.3004], ["O", 0.8289, 0.662, 0.5274], ["O", 0.8535, 0.2316, 0.4425], ["H", 0.8974, 0.9307, 0.1978], ["H", 0.2684, 0.6331, 0.2508], ["H", 0.0603, 0.5039, 0.2518], ["H", 0.2239, 0.8725, 0.2243], ["H", 0.3389, 0.8448, 0.9254], ["H", 0.7974, 0.7744, 0.8273], ["H", 0.0348, 0.4869, 0.8515], ["H", 0.9111, 0.766, 0.8613]]}, "definitions": "The barrier for holes is the channel's valence edge less the insulator's, and that for electrons is the insulator's conduction edge less the channel's. By our own rule, the glass's valence edge passes over one filled level for every 20 anions, which in oxides usually puts it 0.2 to 0.7 eV under the highest, and with nitrogen can put it further. Its conduction edge passes over up to as many empty levels that are spread over fewer than ten atoms.", "run_times": ["r²SCAN and HSE06 on the channel in our DFT code, 2 runs (3 to 12 atoms): 8 to 30 s each on 16 vCPUs (AMD EPYC, Intel Xeon).", "melt, quench and vibrations of the glass with PET-MAD, 6 runs (110 atoms): 2,132 to 2,252 s each on 4 vCPUs (AMD EPYC).", "r²SCAN relaxation of the glass in our DFT code, 6 runs (110 atoms): 205 to 323 s each on 16 vCPUs (AMD EPYC, Intel Xeon).", "levels of the glass in our DFT code, once with HSE06 and twice with dielectric-dependent PBE0, 6 runs (110 atoms): 183 to 778 s each on 16 vCPUs (AMD EPYC, Intel Xeon).", "melt and quench of the film with PET-MAD, 16 runs (128 atoms): 789 to 2,928 s each on 4 vCPUs (AMD EPYC, Intel Xeon).", "relaxation of the sheet on the film with PET-MAD and D3, 16 runs (164 atoms): 311 to 569 s each on 4 vCPUs (AMD EPYC).", "r²SCAN+rVV10 relaxation of the stack in our DFT code, 16 runs (164 atoms): 71 to 203 s each on 16 vCPUs (AMD EPYC, Intel Xeon)."]}